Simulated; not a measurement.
{"formula": "Mg2HgCdS4", "space_group": "I-42m", "property": "point defect", "of": {"defect": "Sm on Hg's site"}, "method": {"name": "HSE06 supercell at one k-point, with the atoms held where r²SCAN left them after a search in PBEsol, and corrected for its size, with the 4f electrons of Sm held in the core, as many as Sm³⁺ has", "program": "VASP 6.6.1, with our DFT code for the band gap and the permittivities, and pydefect 0.10.1 for the correction", "known_error": "This sort of defect wasn't checked systematically, but donors' levels deeper than 0.1 eV were 0.3 eV from measured ones on average, and anion vacancies' 0.5 eV; any level at which the 4f shell of Sm gains or loses an electron is missing, and so is any charge that needs one."}, "notes": ["Charges from +1 to −1 were calculated, in a supercell of 48 atoms whose images lie 10.8 Å apart. There, at one mean-value k-point, away from Γ, VASP relaxed ten defect structures with PBEsol, and then, with r²SCAN, the best at each charge that the defect held. A relaxation stops, often at its first step in the second functional, once it is predicted to gain under 4 meV more in the first or 8 meV in the second, and that gain is counted. One that runs out of steps may have up to 50 meV left. The size correction (after Kumagai and Oba) uses a static permittivity of 8.8 to 9.6 by axis.", "VASP then ran HSE06 on three of the defect's structures and on the perfect cell, with the atoms held. Those are the states that were stable in r²SCAN or might become so, and the hybrid hasn't tested any other charge. The valence-band top is the perfect cell's highest level, moved by r²SCAN's step from its k-point to the true top, and the gap of 2.6 eV is HSE06's by our DFT code. These values leave out spin–orbit coupling, which hardly changes the ground state's gap.", "Only the nearest neighbours are listed, so longer bonds may be left out.", "The remaining notes are on the crystal's structure and ground state.", "The gap in r²SCAN is typically 20 to 30% too narrow, by our tests."], "caution": "Some of these results are doubtful; see the notes after them.", "values": {"host_band_gap_eV": 2.58, "stable_charges": [1, 0], "transition_levels": [{"charges": "+1/0", "above_valence_band_eV": 2.55, "below_conduction_band_eV": 0.04, "kind": "shallow donor"}]}, "structure": {"cell": {"a": 5.799, "c": 11.475}, "sites": [["Mg", "4d", 0, 0.5, 0.25], ["Hg", "2a", 0, 0, 0], ["Cd", "2b", 0, 0, 0.5], ["S", "8i", 0.2479, 0.2479, 0.3673]], "relaxed_in": "r²SCAN", "starting_structure": "a calculated one from the Alexandria database"}, "ground_state": {"method": "r²SCAN", "program": "our DFT code", "energy_above_hull_meV_per_atom": 27, "magnetic_order": "none"}, "notes_on_the_results": {"notes": ["As the Fermi level rises through the gap, the defect's charge goes from +1 to 0. (+1/0) is shallow: no deeper state of its electron was found, and a hydrogen-like model with a calculated band mass of 0.22 free-electron masses binds it by roughly 0.035 eV. No negative state was found to be stable in the gap (though the crossing (+1/−1) lies only 0.15 eV inside the conduction band).", "Counting from the valence-band top, the study from r²SCAN's energies, in the same gap, has (+1/0) shallow, about 0.035 eV from the conduction-band bottom by a hydrogen-like model.", "At a charge of +1, it has 4 S at 2.66 Å, where Hg had 4 S at 2.57 Å.", "In HSE06 some of the charge is in a band at a charge of 0, so that state is left out.", "The 4f electrons of Sm are held in the core, so any band edge, level or trapping that they would bring is left out. At a charge of −1 the extra electrons spread widely from each of the search's usual starting structures that settled in PBEsol, whose conduction band lies too low. So three distorted starting structures were relaxed again at a k-point where that band lies 0.61 eV higher. The lowest structure that kept those electrons localised was relaxed in r²SCAN at the usual k-point, and kept them there too.", "These further numbers aren't settled. A state at a charge of 0 isn't counted, since some of the charge is in a band. If it is counted, then by HSE06's own states, at +1, 0 and −1, (+1/0) lies 0.58 eV inside the conduction band. The energy of so spread an electron depends on the cell. At its one k-point, the perfect crystal's lowest empty level lies 0.84 eV above the conduction-band bottom, and the electron gains up to 0.11 eV by exchange with itself.", "A shallow level's depth isn't the hybrid's own, since the model takes its mass and permittivity from the study in r²SCAN. HSE06 often makes so wide a gap too narrow, by a few tenths of an eV or, in the widest, by over 2 eV, so levels may lie further from one edge or both than is given, and one just inside the true gap may be missed."]}, "run_times": {"this_property": ["Our DFT code, r²SCAN single point (8 atoms, 75 k-points): 7 s on 4 vCPUs (AMD EPYC).", "Our DFT code, HSE06 single point with band energies (8 atoms, 75 k-points, bands at 1 k-point): 42 s on 16 vCPUs (AMD EPYC).", "Our DFT code, r²SCAN single point with band energies (8 atoms, 5×5×5 k-mesh, bands at 4 k-points): 7 s on 4 vCPUs (AMD EPYC).", "Our DFT code, r²SCAN DFPT Γ-point phonons, permittivity and Born charges with their ground state (8 atoms, 75 k-points, further k-points of its own for the field's response): 22 s on 16 vCPUs (AMD EPYC).", "pydefect, finite-size charge corrections, 16 runs: 2 to 4 s each on 4 vCPUs (AMD EPYC), summing to 54 s.", "Its runs, timed or not, include those on the perfect crystal, and the semilocal search for the defect's structures."]}}